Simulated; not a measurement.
{"formula": "BaSnGe3O9", "space_group": "P-6c2", "property": "Raman spectrum", "method": {"name": "harmonic modes at Γ, from force constants, Born charges and Raman tensors by perturbation theory in r²SCAN, with Placzek's formula for a powder's areas at 532 nm and 300 K, off resonance", "program": "The DFT code, with our own scripts for the modes, their symmetries and their areas", "known_error": "In our tests on 40 insulators, half of 110 measured Raman lines were met within 1.4%, and nine in ten within 7%; the line of largest area was the one that is measured strongest in 8 of 10 crystals (whose spectra we took from memory), and no efficiency was set against a measured one."}, "notes": ["Strongest means of largest area. Widths aren't calculated, and a narrow line may stand taller.", "Only a few kinds of bond are examined in naming a mode's motion, so it may also stretch others.", "Polar modes are given at their transverse frequencies, with only the Raman area that is scattered within about 15 cm⁻¹ of those. Their longitudinal and oblique waves scatter at other frequencies, and are left out of the lines, the total and the shares.", "Stability away from Γ wasn't calculated.", "The values leave out spin–orbit coupling.", "The remaining notes are on the crystal's structure and ground state.", "The gap in r²SCAN is typically 20 to 30% too narrow, by our tests."], "caution": "Some of these results are doubtful; see the notes after them.", "values": {"lines_allowed_by_symmetry": 34, "strongest_line_cm-1": 504, "strongest_line_percent_of_area": 32, "strongest_line_efficiency_1e-9_per_cm_per_sr": 92, "total_efficiency_1e-9_per_cm_per_sr": 290, "lines": [{"frequency_cm-1": 66, "symmetry": "E″", "area_percent_of_strongest": 1, "kinetic_energy_and_motion": "Ba 77%"}, {"frequency_cm-1": 87, "symmetry": "E″", "area_percent_of_strongest": 6, "kinetic_energy_and_motion": "O 78%, Ge 15%; turns Ge₃O₉ groups"}, {"frequency_cm-1": 97, "symmetry": "E′", "area_percent_of_strongest": 2, "kinetic_energy_and_motion": "Ba 69%, Ge 20%"}, {"frequency_cm-1": 109, "symmetry": "E′", "area_percent_of_strongest": 5, "kinetic_energy_and_motion": "Ge 60%, O 33%; shifts Ge₃O₉ groups"}, {"frequency_cm-1": 113, "symmetry": "E″", "area_percent_of_strongest": "<1", "kinetic_energy_and_motion": "O 57%, Sn 29%"}, {"frequency_cm-1": 144, "symmetry": "E″", "area_percent_of_strongest": 5, "kinetic_energy_and_motion": "Ge 47%, O 36%, Sn 17%"}, {"frequency_cm-1": 158, "symmetry": "E″", "area_percent_of_strongest": 8, "kinetic_energy_and_motion": "O 87%; bends Ge₃O₉ groups"}, {"frequency_cm-1": 162, "symmetry": "A1′", "area_percent_of_strongest": 12, "kinetic_energy_and_motion": "Ge 85%, O 15%; turns Ge₃O₉ groups"}, {"frequency_cm-1": 169, "symmetry": "E′", "area_percent_of_strongest": 6, "kinetic_energy_and_motion": "Ge 38%, O 32%, Sn 31%; bends Ge₃O₉ groups"}, {"frequency_cm-1": 177, "symmetry": "E″", "area_percent_of_strongest": 1, "kinetic_energy_and_motion": "O 64%, Ge 17%"}, {"frequency_cm-1": 205, "symmetry": "E′", "area_percent_of_strongest": 3, "kinetic_energy_and_motion": "Ge 52%, O 47%; bends Ge₃O₉ groups"}, {"frequency_cm-1": 229, "symmetry": "E′", "area_percent_of_strongest": "<1", "kinetic_energy_and_motion": "Ge 49%, O 32%, Sn 19%; bends Ge₃O₉ groups"}, {"frequency_cm-1": 248, "symmetry": "A1′", "area_percent_of_strongest": 2, "kinetic_energy_and_motion": "O 77%, Ge 23%; bends Ge₃O₉ groups"}, {"frequency_cm-1": 266, "symmetry": "E′", "area_percent_of_strongest": "<1", "kinetic_energy_and_motion": "O 71%, Ge 25%; bends Ge₃O₉ groups"}, {"frequency_cm-1": 279, "symmetry": "E″", "area_percent_of_strongest": "<1", "kinetic_energy_and_motion": "O 62%, Ge 36%; bends Ge₃O₉ groups"}, {"frequency_cm-1": 296, "symmetry": "E′", "area_percent_of_strongest": "<1", "kinetic_energy_and_motion": "O 86%; bends Ge₃O₉ groups"}, {"frequency_cm-1": 321, "symmetry": "E″", "area_percent_of_strongest": 3, "kinetic_energy_and_motion": "O 76%, Ge 15%; bends Ge₃O₉ groups"}, {"frequency_cm-1": 369, "symmetry": "A1′", "area_percent_of_strongest": 3, "kinetic_energy_and_motion": "Ge 64%, O 36%; bends Ge₃O₉ groups"}, {"frequency_cm-1": 397, "symmetry": "E′", "area_percent_of_strongest": 5, "kinetic_energy_and_motion": "O 95%; bends Ge₃O₉ groups"}, {"frequency_cm-1": 418, "symmetry": "E″", "area_percent_of_strongest": 3, "kinetic_energy_and_motion": "O 86%; bends Ge₃O₉ groups"}, {"frequency_cm-1": 426, "symmetry": "E′", "area_percent_of_strongest": 3, "kinetic_energy_and_motion": "O 82%; bends Ge₃O₉ groups"}, {"frequency_cm-1": 453, "symmetry": "E″", "area_percent_of_strongest": 10, "kinetic_energy_and_motion": "O 70%, Sn 17%; bends Ge₃O₉ groups"}, {"frequency_cm-1": 474, "symmetry": "A1′", "area_percent_of_strongest": 84, "kinetic_energy_and_motion": "O 92%; bends Ge₃O₉ groups"}, {"frequency_cm-1": 504, "symmetry": "A1′", "area_percent_of_strongest": 100, "kinetic_energy_and_motion": "O 95%; stretches Ge–O symmetrically"}, {"frequency_cm-1": 540, "symmetry": "E′", "area_percent_of_strongest": "<1", "kinetic_energy_and_motion": "O 61%, Ge 39%; stretches Ge–O"}, {"frequency_cm-1": 545, "symmetry": "E′", "area_percent_of_strongest": 1, "kinetic_energy_and_motion": "O 60%, Ge 38%; stretches Ge–O"}, {"frequency_cm-1": 759, "symmetry": "E′", "area_percent_of_strongest": "<1", "kinetic_energy_and_motion": "O 88%; stretches Ge–O"}, {"frequency_cm-1": 767, "symmetry": "E″", "area_percent_of_strongest": 3, "kinetic_energy_and_motion": "O 84%, Ge 16%; stretches Ge–O antisymmetrically"}, {"frequency_cm-1": 802, "symmetry": "E′", "area_percent_of_strongest": "<1", "kinetic_energy_and_motion": "O 89%; stretches Ge–O"}, {"frequency_cm-1": 817, "symmetry": "A1′", "area_percent_of_strongest": 7, "kinetic_energy_and_motion": "O 91%; stretches Ge–O antisymmetrically"}, {"frequency_cm-1": 825, "symmetry": "E″", "area_percent_of_strongest": 15, "kinetic_energy_and_motion": "O 87%; stretches Ge–O antisymmetrically"}, {"frequency_cm-1": 890, "symmetry": "E′", "area_percent_of_strongest": "<1", "kinetic_energy_and_motion": "O 97%; stretches Ge–O"}, {"frequency_cm-1": 893, "symmetry": "A1′", "area_percent_of_strongest": 19, "kinetic_energy_and_motion": "O 93%; stretches Ge–O"}, {"frequency_cm-1": 895, "symmetry": "E′", "area_percent_of_strongest": "<1", "kinetic_energy_and_motion": "O 97%; stretches Ge–O"}], "optical_modes_by_where_symmetry_allows_them": {"Raman": "7A1′ + 12E″", "infrared": "6A2″", "Raman and infrared": "15E′", "neither Raman nor infrared": "5A1″ + 9A2′"}, "mean_electronic_permittivity": 3.03}, "structure": {"cell": {"a": 6.927, "c": 10.302}, "sites": [["Ba", "2a", 0, 0, 0], ["Sn", "2c", "1/3", "2/3", 0], ["Ge", "6k", 0.4453, 0.0389, 0.25], ["O", "6k", 0.3979, 0.268, 0.25], ["O", "12l", 0.0989, 0.4092, 0.1091]], "relaxed_in": "r²SCAN", "starting_structure": "a measured one from the Crystallography Open Database"}, "ground_state": {"method": "r²SCAN", "program": "dft", "energy_above_hull_meV_per_atom": 7, "magnetic_order": "none"}, "notes_on_the_results": {"notes": ["The line at 474 cm⁻¹ is 84% as strong as the strongest, so a small error could make them change places.", "In the vibration at 504 cm⁻¹, with the largest move of an atom taken as 0.1 Å, the first-order changes of length include 0.00 to +0.05 Å for Ge–O (1.73 to 1.77 Å long, and changing most at 1.77).", "For the three strongest lines, the sites with at least 15% of the kinetic energy are: O1 (93%) in the A1′ line at 504 cm⁻¹; O2 (92%) in the A1′ line at 474 cm⁻¹; O2 (85%) in the A1′ line at 893 cm⁻¹. An element's sites are numbered in the structure's order."]}, "run_times": {"this_property": ["r²SCAN DFPT Γ-point phonons, permittivity and Born charges with their ground state (28 atoms, 48 k-points, further k-points of its own for the field's response): 2.0 min on 16 vCPUs (AMD EPYC).", "r²SCAN DFPT Raman tensors and χ⁽²⁾ with their ground state (28 atoms, 18 k-points, 48-point k-mesh for the density and further k-points of its own for the field's response): 1.9 min on 16 vCPUs (AMD EPYC).", "Together these used 63 vCPU-minutes."]}}